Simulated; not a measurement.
{"film": "amorphous In–Ga–Zn oxide (In:Ga:Zn = 1:1:4)", "defect": "an oxygen vacancy", "method": "Plane-wave PAW DFT in VASP 6.6.1, with the potentials In_d, Ga_d_GW, Zn, O and H, at 450 eV, in a periodic amorphous cell of about 72 metal atoms, made self-consistent at the one k-point (¼, ¼, ¼). Each run begins with a rough one in PBEsol, which in a charged cell gives a BRMIX warning, as it starts from neutral atoms. Every run is a single point at a structure that r²SCAN relaxed in our DFT code, in a cell that a learned potential had quenched. A defect's structure is a minimum from a search about one site. It needn't be the lowest there, nor its charge the stable one. The cell has one defect for about 100 O, and a uniform background cancels any charge. Its O are matched to the perfect film's by the least movement, which also names any vacant site, and a distance from the defect is from the nearest of that site and its H. r²SCAN and LAK are meta-GGAs, and HSE06 is a screened hybrid. A quadrupole coupling, as NMR sees it, is C_Q = eQV_zz/h, where V_zz is the largest principal value in size of the electric field gradient at the nucleus, with the atoms at rest and no spin. η is that tensor's asymmetry, from 0 to 1, and near 1 the sign of C_Q means little. Q is 2.85783 for ²H, −25.58 for ¹⁷O, 772 for ¹¹⁵In, 107 for ⁷¹Ga and 122 for ⁶⁷Zn, in mb (Pyykkö, Mol. Phys. 116, 1328, 2018), the last good to 8%. The cores are frozen, so their polarisation is left out. The atoms described are any H, any hydroxyl's O, the nearest metal to any H on metal and, where electrons are trapped, the nearby metal or pair of metals whose spheres gain most s electrons in r²SCAN. Beside an H, those must also match the metals that hold the electrons in our DFT code. If that leaves no O or no metal, the most changed one is added, which is that within 4 Å whose 1s level the defect moves most, up or down. In, Ga and Zn count as bonded to O within 2.65, 2.35 and 2.5 Å, and to H within 2.45, 2.2 and 2.25, and H to O within 1.3.", "film's_making": "The film is modelled by 6 cubic, periodic and stoichiometric cells of 156 atoms, with no surface and no hydrogen of their own. A learned potential cooled each from a melt, at 10 K/ps from 1,900 to 700 K, at no pressure. 2 more of this film's cells were dropped for beginning to crystallise. r²SCAN relaxed the cells to zero pressure, though a cube keeps a shear stress of about 1 GPa, and aged them: it put a vacancy (neutral, and +2) or a proton at each O, or a hydride beside each metal atom, relaxed, undid that and relaxed again, and kept any form that was over 0.04 eV lower with no O–O or metal–metal bond. A wider search can still find lower ones. A sputtered or ALD film isn't made so, and its structure may differ.", "known_errors": "Against PySCF's r²SCAN with all electrons in 11 small molecules, the gradients at In, Ga and Zn were on average 10 to 12% too small with the usual potentials, and 2 to 4% with semicore ones, which free the next s and p shells. With either they were about 4% too small at O, and 3% too large at H. In four cells of amorphous InGaZnO₄, semicore potentials raised In's by 10%, Ga's by 9% and Zn's by 4%. No value here is corrected for that. In five defects' cells with the usual potentials, a cutoff of 600 eV or four k-points moved an element's in r²SCAN by under 1% on average. No larger cell was tried, and no second code has repeated a film.", "lab_check": "Against seven measured couplings of Zn, Ga and O in crystalline oxides and hydroxides, r²SCAN's median miss was 20%, which misses our bar of 15%, LAK's 20% and HSE06's 18%. r²SCAN's were 20 to 26% too small at three Ga, 43% at the one Zn, and up to 17% too large at three O. With semicore potentials, which we tried afterwards, its median miss was 18%. We found none at In or H, or in a film.", "series": "Quadrupole couplings: oxygen vacancies in amorphous In–Ga–Zn oxide (In:Ga:Zn = 1:1:4)", "cell": {"name": "cell 1, site 103", "atoms_with_no_defect": "In12 Ga12 Zn48 O84", "side_Å": 12.49, "film's_density_g/cm³": 5.7}, "charge": "+2", "metals_about_the_vacant_site_in_the_perfect_film": "InZn3", "atoms_within_4_Å_of_the_defect_or_described_below,_by_their_numbers_in_this_cell,_xyz_in_Å": "the vacant site: 0.00 0.00 0.00; Zn 69: -1.33 -0.32 -1.97; Zn 36: 0.60 -2.29 -0.56; Zn 29: -1.24 0.39 2.06; O 98: 0.41 0.35 -2.49; In 2: 1.15 2.27 0.18; O 112: 1.38 -1.90 1.28; O 145: 2.68 0.82 0.31; O 101: -0.58 2.59 -0.98; O 129: -1.41 -1.49 1.95; O 103: -1.20 -2.22 -1.43; O 85: 0.49 0.38 2.89; Zn 42: 2.46 0.25 -1.81; O 151: 2.21 -1.78 -1.69; O 142: -2.57 1.53 1.49; Zn 53: 2.89 -0.54 1.69; Ga 19: 0.16 -2.16 2.65; O 95: -3.00 0.68 -1.68; O 73: 0.08 2.94 2.05; Ga 22: 0.44 2.29 -2.78; O 79: 2.08 2.33 -1.88; In 9: -2.70 2.44 -0.49", "about_this_form": ["The film doesn't go back once this defect is undone, so its changes include a lasting rearrangement."], "nuclei": [{"nucleus": "¹⁷O of atom 145", "is": "the most changed O within 4 Å", "neighbours_(and_how_many_O_each_metal_has)": "Zn at 1.95 Å (4 O), In at 2.11 Å (5 O), In at 2.18 Å (5 O), Zn at 2.21 Å (5 O)", "from_the_defect_Å": 2.82, "in_the_perfect_film": "Zn at 1.95 Å (4 O), In at 2.09 Å (5 O), In at 2.15 Å (6 O), Zn at 2.31 Å (5 O)", "moved_from_there_Å": 0.12, "in_the_perfect_film_in_r²SCAN": {"C_Q_MHz": 2.61, "η": 0.89}, "C_Q_MHz": {"r²SCAN": -3.75, "LAK": -3.62, "HSE06": -3.98}, "η": {"r²SCAN": 0.32, "LAK": 0.27, "HSE06": 0.34}}, {"nucleus": "⁶⁷Zn of atom 29", "is": "the most changed metal within 4 Å", "neighbours": "O at 1.85, 1.89 and 1.92 Å; nearest metal Zn at 2.77 Å", "from_the_defect_Å": 2.44, "in_the_perfect_film": "O at 1.91, 1.94, 1.97 and 2.02 Å; nearest metal Zn at 2.85 Å", "moved_from_there_Å": 0.47, "in_the_perfect_film_in_r²SCAN": {"C_Q_MHz": 14.6, "η": 0.73}, "C_Q_MHz": {"r²SCAN": 54.8, "LAK": 55.7, "HSE06": 55.6}, "η": {"r²SCAN": 0.36, "LAK": 0.35, "HSE06": 0.41}}], "other_atoms_within_4_Å": {"columns": "the atom (and its neighbours), its distance from the defect in Å, C_Q in MHz in the perfect film in r²SCAN, the same here in r²SCAN, LAK and HSE06, and η here in r²SCAN", "rows": ["Zn 69 (4 O) 2.40 20.1 25.9 26.5 26.4 0.43", "Zn 36 (4 O) 2.43 16.3 18.0 18.4 18.4 0.52", "O 98 (GaZn3) 2.54 1.69 1.41 1.33 1.46 0.71", "In 2 (5 O, was 6 O) 2.55 141 150 148 158 0.90", "O 112 (GaZn3) 2.67 -2.37 1.59 1.50 1.66 0.81", "O 101 (In3Ga) 2.83 -1.81 2.40 2.25 2.55 0.74", "O 129 (InGaZn) 2.83 4.23 4.22 3.76 4.50 0.52", "O 103 (Zn4) 2.90 -2.02 3.91 3.67 4.06 0.45", "O 85 (GaZn2) 2.96 3.65 3.50 3.43 3.58 0.49", "Zn 42 (5 O) 3.07 27.1 23.1 23.8 23.3 0.29", "O 151 (GaZn3) 3.31 -1.35 -1.37 -1.33 -1.47 0.96", "O 142 (InZn3) 3.34 -2.19 -2.51 -2.27 -2.70 0.33", "Zn 53 (4 O) 3.40 18.8 19.9 20.4 20.1 0.25", "Ga 19 (4 O) 3.42 13.2 15.7 15.7 16.2 0.15", "O 95 (In2Zn2) 3.51 2.13 0.99 0.86 -1.12 0.83", "O 73 (InZn3) 3.59 -1.93 -2.82 -2.76 -2.97 0.30", "Ga 22 (5 O) 3.62 21.6 20.1 20.1 20.9 0.76", "O 79 (InGaZn2) 3.65 1.64 -1.23 -1.11 -1.24 0.82", "In 9 (5 O) 3.67 210 201 197 212 0.41"]}, "run_times": ["r²SCAN ground state, with core levels and field gradients, in VASP, 2 runs (155 to 156 atoms): 586 to 739 s each on 16 vCPUs (AMD EPYC).", "LAK ground state, with core levels and field gradients, in VASP (155 atoms): 525 s on 16 vCPUs (Intel Xeon).", "HSE06 ground state, with core levels and field gradients, in VASP (155 atoms): 3,503 s on 16 vCPUs (Intel Xeon)."]}